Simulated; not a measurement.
{"formula": "ZnBe3Te4", "space_group": "P-43m", "property": "point defect", "of": {"defect": "interstitial H"}, "method": {"name": "HSE06 supercell at one k-point, with the atoms held where r²SCAN left them after a search in PBEsol, and corrected for its size", "program": "VASP 6.6.1, with our DFT code for the band gap and the permittivities, and pydefect 0.10.1 for the correction", "known_error": "Hydrogen's levels were 0.09 eV from measured ones on average in eight semiconductors."}, "notes": ["Charges from +1 to −1 were calculated, in a supercell of 48 atoms whose images lie 10.0 Å apart. There, at one mean-value k-point, away from Γ, VASP relaxed ten defect structures with PBEsol, and then, with r²SCAN, the best at each charge that the defect held. A relaxation stops, often at its first step in the second functional, once it is predicted to gain under 4 meV more in the first or 8 meV in the second, and that gain is counted. One that runs out of steps may have up to 50 meV left. The size correction (after Kumagai and Oba) uses a static permittivity of 8.8.", "Only its likeliest places were calculated, so a lower one may have been missed. Only the nearest neighbours are listed, so longer bonds may be left out.", "The remaining notes are on the crystal's structure and ground state.", "The gap in r²SCAN is typically 20 to 30% too narrow, by our tests.", "With spin–orbit coupling a gap in r²SCAN is usually too narrow, so it needn't be nearer the real one than the gap without."], "caution": "Some of these results are doubtful; see the notes after them.", "values": {"host_band_gap_eV": 2.71, "stable_charges": [1, -1], "transition_levels": [{"charges": "+1/-1", "above_valence_band_eV": 0.77, "below_conduction_band_eV": 1.94}]}, "structure": {"cell": {"a": 5.777}, "sites": [["Zn", "1a", 0, 0, 0], ["Be", "3c", 0, 0.5, 0.5], ["Te", "4e", 0.2595, 0.2595, 0.2595]], "relaxed_in": "r²SCAN", "starting_structure": "a calculated one, made by putting other elements into a structure from the Materials Project or the Crystallography Open Database and relaxing it with the learned potential PET-OMat"}, "ground_state": {"method": "r²SCAN", "program": "our DFT code", "energy_above_hull_meV_per_atom": 17, "magnetic_order": "none"}, "notes_on_the_results": {"notes": ["VASP then ran HSE06 on four of the defect's structures and on the perfect cell, with the atoms held. Those are the states that were stable in r²SCAN or might become so, and the hybrid hasn't tested any other charge. The valence-band top is the perfect cell's highest level, moved by r²SCAN's step from its k-point to the true top, and the gap of 2.7 eV is HSE06's by our DFT code. These values leave out spin–orbit coupling, which narrows the ground state's gap by 0.28 eV.", "As the Fermi level rises through the gap, the defect's charge goes from +1 to −1. (+1/−1) lies 0.77 eV above the valence-band top and 1.94 eV below the conduction-band bottom. It takes more than one electron at once (negative U), and there the charge 0 lies 0.65 eV higher by a hydrogen-like estimate.", "Counting from the valence-band top, the study from r²SCAN's energies, in the same gap, has (+1/−1) at 0.75 eV.", "At a charge of +1, it has 1 Te at 1.71 Å and 1 Zn at 1.84 Å. At a charge of −1, it has 2 Be at 1.43 Å, and 2 Be atoms have moved 1.0 Å towards it.", "HSE06 often makes so wide a gap too narrow, by a few tenths of an eV or, in the widest, by over 2 eV, so levels may lie further from one edge or both than is given, and one just inside the true gap may be missed."]}, "run_times": {"this_property": ["Our DFT code, r²SCAN single point (8 atoms, 54 k-points): 6 s on 4 vCPUs (AMD EPYC).", "Our DFT code, HSE06 single point (8 atoms, 54 k-points): 15 s on 16 vCPUs (AMD EPYC).", "Our DFT code, r²SCAN single point with band energies (8 atoms, 5×5×5 k-mesh, bands at 4 k-points): 8 s on 4 vCPUs (AMD EPYC).", "Our DFT code, r²SCAN DFPT Γ-point phonons, permittivity and Born charges with their ground state (8 atoms, 5×5×5 k-mesh, further k-points of its own for the field's response): 18 s on 16 vCPUs (AMD EPYC).", "pydefect, finite-size charge corrections, 21 runs: 2 to 3 s each on 4 vCPUs (AMD EPYC), summing to 47 s.", "Its runs, timed or not, include those on the perfect crystal, and the semilocal search for the defect's structures."]}}